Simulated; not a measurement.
{"formula": "TaMn4Ir", "space_group": "F-43m", "property": "Mössbauer parameters", "of": {"nucleus": "193Ir"}, "method": {"name": "r²SCAN", "program": "dft", "known_error": "These runs use the DFT code's usual PAW data, as the ground state did."}, "notes": ["The hyperfine field rests on the calculated magnetic order, leaves out its orbital and dipolar parts, which can be as large, and isn't given as a value. It has hardly been tested at this nucleus, and may be several times off.", "Spin–orbit coupling is left out, which can move the gradients at and beside Ta and Ir. In our tests it moved some heavy elements' by next to nothing, and Bi's in Bi₂Se₃ by over half.", "The gradients are those of the magnetic state, whose order, uneven filling of the orbitals or slight distortion can give a site a gradient or an asymmetry that the structure's symmetry forbids.", "The remaining notes are on the crystal's structure and ground state.", "r²SCAN can give a metal moments that are too large, or that the real one lacks, and can choose the wrong order."], "caution": "The crystal's structure or ground state is in some doubt; see the notes after the results.", "structure": {"cell": {"a": 6.879}, "sites": [["Ta", "4a", 0, 0, 0], ["Mn", "16e", 0.6234, 0.6234, 0.6234], ["Ir", "4c", 0.25, 0.25, 0.25]], "relaxed_in": "r²SCAN", "starting_structure": "a calculated one from the Alexandria database"}, "values": {"sites": {"Ir": {"isomer_shift_mm_per_s": 0.2, "quadrupole_splitting_mm_per_s": -0.51, "Vzz_1e21_V_per_m2": -3.31, "asymmetry": 0, "Vzz_axis": "along ⟨100⟩", "contact_hyperfine_field_T": null}}}, "ground_state": {"method": "r²SCAN", "program": "dft", "energy_above_hull_meV_per_atom": 174, "magnetic_order": "antiferromagnetic"}, "notes_on_the_results": {"notes": ["The parameters are for atoms at rest. Velocities are for the γ ray of 73 keV. The splitting has the sign of eQVzz, for the ground level's tabulated quadrupole moment Q of +751 mb (Stone, IAEA, INDC(NDS)-0833, 2021).", "At Ir the calculation gives a contact hyperfine field of size 11.0 T.", "By Löwdin's projections in the DFT code, Ir's d orbitals hold 8.01 electrons, and dxy + dx²−y² − (dxz + dyz)/2 − dz² is +0.02, with z along the axis of Vzz. These counts move charge from anions to cations, so they compare only between sites with like neighbours, and to about 0.03 electron. A positive imbalance makes Vzz more positive, but uneven p orbitals, which aren't counted, often outweigh it.", "The isomer shift is against Ir metal, from the density at the nucleus by a straight line that is fitted to the measured shifts of 7 sites. So few sites make the known error itself unsure, and five of them are complex ions, which we calculated in salts of our own choice.", "The structure's symmetry would allow no gradient at Ir, but the magnetic order, or a distortion too slight to be shown, breaks that symmetry.", "The remaining notes are on the crystal's structure and ground state.", "In its magnetic order, a distortion strains the crystal by up to 1.1% and shifts atoms by up to 0.05 Å, which is averaged out in the structure that is given."]}, "run_times": {"this_property": ["r²SCAN single point with electric field gradients (12 atoms, 1,134 k-points, spin-polarised): 7.2 min on 4 vCPUs (Intel Xeon).", "r²SCAN single point with electric field gradients on a coarser k-mesh as a check (12 atoms, 490 k-points, spin-polarised): 4.2 min on 4 vCPUs (Intel Xeon).", "r²SCAN single point (12 atoms, 490 k-points, spin-polarised): 28 s on 16 vCPUs (AMD EPYC).", "Together these used 53 vCPU-minutes."]}}